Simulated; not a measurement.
{"formula": "Ge2TeS", "space_group": "P2_1/m", "property": "spin–orbit splittings at the band edges", "method": {"name": "r²SCAN with spin–orbit coupling", "program": "dft", "known_error": "In our tests on 11 semiconductors with no atom heavier than tellurium, r²SCAN's split-off energies were typically 5% under the measured ones (in Carrier and Wei, arXiv:cond-mat/0403409), while its gaps are usually too narrow, and its spin splittings have had only one test against measurement (Sakano et al., arXiv:1205.3005)."}, "notes": ["The bands, and so the gap, were made self-consistent with spin–orbit coupling, with no atom moved.", "The crystal has an inversion, which with time reversal keeps every level twofold, so no band's spins are split.", "Coordinates of k are in the reciprocal axes of the conventional cell."], "caution": "The crystal's structure or ground state is in some doubt; see the notes after the results.", "structure": {"cell": {"a": 5.981, "b": 4.016, "c": 8.498, "beta": 98.33}, "sites": [["Ge", "2e", 0.226, 0.25, 0.4589], ["Ge", "2e", 0.2253, 0.25, 0.9159], ["Te", "2e", 0.7213, 0.25, 0.8564], ["S", "2e", 0.8316, 0.25, 0.3676]], "relaxed_in": "r²SCAN", "starting_structure": "a calculated one from the Alexandria database"}, "values": {"r²SCAN_gap_without_the_coupling_eV": 0.59, "r²SCAN_gap_with_the_coupling_eV": 0.57, "valence_top_at": "near k = (0.32, 0, 0.14)", "conduction_bottom_at": "zone-boundary point k = (0.5, 0, −0.5)", "valence_spin_splitting_meV": 0, "valence_spin_splitting_coefficient_α_eV_Å": 0, "conduction_spin_splitting_meV": 0, "conduction_spin_splitting_coefficient_α_eV_Å": 0}, "ground_state": {"method": "r²SCAN", "program": "dft", "energy_above_hull_meV_per_atom": 106, "magnetic_order": "none"}, "notes_on_the_results": {"notes": ["Without the coupling, neither edge is a threefold level that lies clear of the other bands, so no split-off energy is given.", "The remaining notes are on the crystal's structure and ground state.", "Without spin–orbit coupling, a narrow gap in r²SCAN of a compound of Sb, Te, Hg or Tl can be too wide as well as too narrow."]}, "run_times": {"this_property": ["r²SCAN+SOC single point with band energies (8 atoms, 80 k-points, with a search for the band edges over many further k-points): 10 s on 16 vCPUs (AMD EPYC)."]}}